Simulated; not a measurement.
{"formula": "YRh", "space_group": "Pm-3m", "property": "relaxed structure and ground state", "method": {"name": "revPBE+D3", "program": "dft", "in_general": "The crystal is relaxed with density functional theory in a plane-wave PAW code, using revPBE+D3, with spin. That is revPBE, a GGA functional, with the D3(BJ) correction for dispersion forces. DFT starts from a learned potential's guess (PET-MAD or PET-OMat) where that lies near the starting structure, and from the starting structure too where the guess goes far. A few collinear magnetic orders are tried wherever a moment survives, and the relaxation keeps the starting symmetry unless such an order lowers it. All this is at 0 K, for perfectly ordered crystals, without zero-point energy, spin–orbit coupling or a Hubbard U."}, "values": {"volume_Å3_per_atom": 19.23, "density_g_per_cm3": 8.28, "formation_energy_eV_per_atom": -0.827, "band_gap_eV": 0.0, "magnetic_order": "none"}, "structure": {"cell": {"a": 3.376}, "sites": [["Y", "1a", 0, 0, 0], ["Rh", "1b", 0.5, 0.5, 0.5]], "relaxed_in": "revPBE+D3", "starting_structure": "a measured one from the Crystallography Open Database", "before_relaxation": {"space_group": "Pm-3m", "cell": {"a": 3.407}, "sites": [["Y", "1a", 0, 0, 0], ["Rh", "1b", 0.5, 0.5, 0.5]]}}, "measured": ["Measured at an unlisted temperature: a = 3.407 Å (Dwight et al., Acta Crystallographica 18, 835, 1965; COD 2310893). The relaxed volume is 2.7% smaller."], "notes_on_the_results": {"notes": ["Relaxed YRh: space group Pm-3m, 2 atoms in the primitive cell, 19.23 Å³ per atom, 8.28 g/cm³", "Neighbours: Y has 8 Rh at 2.92 Å and 6 Y at 3.38 Å. Rh has 8 Y at 2.92 Å and 6 Rh at 3.38 Å.", "Formation energy: −0.827 eV per atom, from hcp Y (space group P6_3/mmc) and fcc Rh (space group Fm-3m).", "Magnetism: no moments. No lower state came from starting with parallel spins.", "Band gap (revPBE+D3): none, so it is a metal. The density of states at the Fermi level, averaged over about 0.1 eV, is 0.47 per eV per atom."]}, "run_times": {"this_calculation": ["revPBE+D3 single point, 4 runs (2 atoms): from 2 s (1,372 k-points, light settings) to 3 s (1,372 k-points, spin-polarised, light settings) on 4 vCPUs (AMD EPYC), summing to 11 s.", "revPBE+D3 relaxation, 2 runs (2 atoms): 4 s (2,916 k-points, 5 steps) and 5 s (5,488 k-points, 4 steps) on 4 vCPUs (AMD EPYC).", "revPBE+D3 single point with band energies (2 atoms, 1,024 k-points, bands at 190 k-points): 3 s on 4 vCPUs (AMD EPYC).", "s-dftd3, D3 dispersion energies at several volumes (2 atoms): 1 s on 4 vCPUs (Intel Xeon).", "Together these used 96 vCPU-seconds."]}}